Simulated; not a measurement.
{"formula": "RbBaCoH6", "space_group": "F-43m", "property": "relaxed structure and formation energy", "method": {"name": "r²SCAN", "program": "dft", "known_error": "On compounds other than oxides and halides in our tests, it missed measured formation enthalpies by 0.06 eV per atom and volumes by 1.6% on average. Its competing phases and elements may have used any of our builds. Put on one zero, their energies agreed within 0.13 meV per atom in nine of ten, but about one magnetic run in fifty ended in another state."}, "notes": ["A learned potential took the relaxation's first steps, and DFT finished it. No distortion of lower symmetry was looked for, except any that an order of spins or orbitals brings, so the crystal may be unstable against one.", "The hull is built from a list of measured and predicted phases of these elements, in the same method. Most of those were relaxed by a learned potential and then loosely by DFT, which in a few left the potential's cell as it was.", "In our tests the cohesive energies of 22 transition metals missed by 0.4 eV per atom on average, and a compound carries its elements' errors in proportion.", "The formation energy leaves out zero-point energy, which matters with so much hydrogen.", "Our list of phases has no other structure of this formula, so none was compared.", "The gap in r²SCAN is typically 20 to 30% too narrow, by our tests."], "structure": {"cell": {"a": 7.959}, "sites": [["Rb", "4a", 0, 0, 0], ["Ba", "4b", 0.5, 0.5, 0.5], ["Co", "4c", 0.25, 0.25, 0.25], ["H", "24g", 0.0549, 0.25, 0.25]], "relaxed_in": "r²SCAN", "before_relaxation": {"source": "a calculated one, made by putting other elements into a structure from the Materials Project or the Crystallography Open Database and relaxing it with the learned potential PET-OMat", "space_group": "F-43m", "cell": {"a": 8.027}, "sites": [["Rb", "4a", 0, 0, 0], ["Ba", "4b", 0.5, 0.5, 0.5], ["Co", "4c", 0.25, 0.25, 0.25], ["H", "24g", 0.0556, 0.25, 0.25]]}}, "values": {"formation_energy_eV_per_atom": -0.446, "energy_above_hull_meV_per_atom": 0, "cohesive_energy_eV_per_atom": 2.84, "band_gap_eV": 2.28, "gap_is_direct": false, "least_direct_gap_eV": 2.35, "density_g_per_cm3": 3.79, "volume_Å3_per_atom": 14.0, "magnetic_order": "none", "dimensions_of_bonding": 3, "is_polar": false, "nearest_neighbours_Å": {"Co–H": 1.55, "Ba–H": 2.85, "Rb–H": 2.85}, "neighbours": {"Rb": "12 H at 2.85 Å [distorted RbH₁₂ cuboctahedron]", "Ba": "12 H at 2.85 Å [distorted BaH₁₂ cuboctahedron]", "Co": "6 H at 1.55 Å [CoH₆ octahedron]", "H": "1 Co at 1.55 Å, 2 Rb at 2.85 Å and 2 Ba at 2.85 Å"}, "shortest_distances_of_other_pairs_Å": {"Rb–Co": 3.45, "Ba–Co": 3.45, "Rb–Ba": 3.98}, "lowest_mixture_of_other_formulas": [{"formula": "Ba3Co2H12", "space_group": "P-3m1", "share_of_atoms": 0.63, "formation_energy_eV_per_atom": -0.496, "structure_is_by_analogy": true}, {"formula": "Rb3CoH6", "space_group": "Fm-3m", "share_of_atoms": 0.37, "formation_energy_eV_per_atom": -0.272, "structure_is_from": "Alexandria"}], "energy_above_that_mixture_meV_per_atom": -33}, "notes_on_the_results": {"notes": ["Through its 12 H, Ba shares faces with 4 Co, and corners with 12 Ba. Through its 6 H, Co shares faces with 4 Ba. That count leaves out Rb.", "The formation energy is relative to bcc Rb, bcc Ba, ferromagnetic fcc Co (lower in r²SCAN than its usual form) and H₂ molecules.", "No moments survive from a start with parallel spins.", "The band gap is indirect, from Γ to X. The least direct gap lies at X."]}, "run_times": {"relaxation_and_ground_state": ["r²SCAN single point, 2 runs (9 atoms): 8 s (4×4×4 k-mesh, spin-polarised) and 11 s (7×7×7 k-mesh) on 4 vCPUs (Intel Xeon).", "r²SCAN relaxation (9 atoms, 4×4×4 k-mesh, 5 steps): 7 s on 4 vCPUs (Intel Xeon).", "r²SCAN single point with band energies, 2 runs (9 atoms, 4×4×4 k-mesh): 5 s (bands at 6 k-points) and 6 s (bands at 33 k-points) on 4 vCPUs (Intel Xeon).", "Together these used 2.5 vCPU-minutes."]}}